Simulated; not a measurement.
{"formula": "Sc2PtGa3", "space_group": "Fmmm", "property": "relaxed structure and formation energy", "method": {"name": "r²SCAN", "program": "dft", "known_error": "On alloys and other crystals with few anions or none in our tests, it missed measured formation enthalpies by 0.05 eV per atom and volumes by 1.5% on average. Its competing phases and elements may have used any of our builds. Put on one zero, their energies agreed within 0.13 meV per atom in nine of ten, but about one magnetic run in fifty ended in another state."}, "notes": ["A learned potential took the relaxation's first steps, and DFT finished it. No distortion of lower symmetry was looked for, except any that an order of spins or orbitals brings, so the crystal may be unstable against one.", "The values with spin–orbit coupling rest on a further run, with no atom moved. All the others leave it out.", "The hull is built from a list of measured and predicted phases of these elements, in the same method. Most of those were relaxed by a learned potential and then loosely by DFT, which in a few left the potential's cell as it was.", "In our tests the cohesive energies of 22 transition metals missed by 0.4 eV per atom on average, and a compound carries its elements' errors in proportion.", "The states at the Fermi level are averaged over about 0.1 eV.", "A label such as Sc1 counts that element's sites, in the structure's order.", "The formation energy is relative to hcp Sc (ferromagnetic in r²SCAN, unlike the real metal; the moments lower that metal by about 40 meV per Sc atom), fcc Pt and α-Ga.", "Our list of phases has no other structure of this formula, so none was compared."], "structure": {"cell": {"a": 6.488, "b": 8.61, "c": 14.982}, "sites": [["Sc", "8f", 0.25, 0.25, 0.25], ["Sc", "8g", 0.246, 0, 0], ["Pt", "8i", 0, 0, 0.1675], ["Ga", "8i", 0, 0, 0.3338], ["Ga", "16m", 0, 0.249, 0.083]], "relaxed_in": "r²SCAN", "before_relaxation": {"source": "a calculated one from the Alexandria database", "space_group": "Fmmm", "cell": {"a": 6.47, "b": 8.689, "c": 15.155}, "sites": [["Sc", "8f", 0.25, 0.25, 0.25], ["Sc", "8g", 0.247, 0, 0], ["Pt", "8i", 0, 0, 0.1676], ["Ga", "8i", 0, 0, 0.3335], ["Ga", "16m", 0, 0.2489, 0.0832]]}}, "values": {"formation_energy_eV_per_atom": -0.878, "energy_above_hull_meV_per_atom": 61, "cohesive_energy_eV_per_atom": 4.59, "band_gap_eV": 0.0, "states_at_fermi_level_per_eV_per_atom": 0.45, "unenhanced_sommerfeld_coefficient_mJ_per_K2_per_mol_of_atoms": 1.06, "density_g_per_cm3": 7.84, "volume_Å3_per_atom": 17.43, "magnetic_order": "none", "formation_energy_with_spin_orbit_eV_per_atom": -0.873, "band_gap_with_spin_orbit_eV": 0.0, "states_at_fermi_level_with_spin_orbit_per_eV_per_atom": 0.45, "dimensions_of_bonding": 3, "is_polar": false, "nearest_neighbours_Å": {"Ga–Ga": 2.49, "Pt–Ga": 2.49, "Sc–Ga": 2.95, "Sc–Pt": 2.96}, "neighbours": {"Sc1": "4 Pt at 2.96 Å, 8 Ga (4 at 2.97 and 4 at 2.98 Å) and 2 Sc at 3.24 Å", "Sc2": "10 Ga (4 at 2.95 and 6 at 2.99 Å), 2 Pt at 2.97 Å and 2 Sc at 3.19 and 3.30 Å", "Pt": "3 Ga at 2.49 Å and 6 Sc (4 at 2.96 and 2 at 2.97 Å)", "Ga1": "1 Pt at 2.49 Å, 2 Ga at 2.49 Å and 6 Sc (4 at 2.97 and 2 at 2.99 Å)", "Ga2": "2 Ga at 2.49 Å, 1 Pt at 2.49 Å and 6 Sc (2 at 2.95, 2 at 2.98 and 2 at 2.99 Å)"}, "lowest_mixture_of_other_formulas": [{"formula": "Sc3PtGa5", "space_group": "P-62m", "share_of_atoms": 0.75, "formation_energy_eV_per_atom": -0.868, "structure_is_by_analogy": true}, {"formula": "ScPtGa", "space_group": "Pnma", "share_of_atoms": 0.25, "formation_energy_eV_per_atom": -1.152, "structure_is_from": "the Materials Project"}], "energy_above_that_mixture_meV_per_atom": 61}, "notes_on_the_results": {"notes": ["The relaxed crystal is itself among the listed phases, one from Alexandria.", "No lower state came from starting with parallel or opposed spins."]}, "run_times": {"relaxation_and_ground_state": ["The learned potential PET-MAD, first guess at the structure, which DFT may not use (12 atoms): 9 s on 4 vCPUs (AMD EPYC).", "r²SCAN single point, 9 runs (12 atoms): from 15 s (189 k-points, light settings) to 42 s (189 k-points, spin-polarised, light settings) on 4 vCPUs (AMD EPYC), summing to 3.6 min.", "r²SCAN single point, 5 runs: from 12 s (12 atoms, 504 k-points) to 36 s (24 atoms, 96 k-points, spin-polarised, light settings) on 16 vCPUs (AMD EPYC), summing to 1.9 min.", "r²SCAN relaxation (12 atoms, 189 k-points, 5 steps): 11 s on 16 vCPUs (AMD EPYC).", "r²SCAN single point with band energies (12 atoms, 240 k-points, bands at 195 k-points): 15 s on 16 vCPUs (AMD EPYC).", "r²SCAN single point with density of states (12 atoms, 96 k-points, 768-point k-mesh for the density of states): 11 s on 16 vCPUs (AMD EPYC).", "r²SCAN+SOC single point with density of states (12 atoms, 96 k-points, 768-point k-mesh for the density of states): 50 s on 16 vCPUs (AMD EPYC).", "Together these used 69 vCPU-minutes."]}}